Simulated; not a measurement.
{"formula": "Hf3NiAu2Zn3", "space_group": "P-62m", "property": "relaxed structure and formation energy", "method": {"name": "r²SCAN", "program": "our DFT code", "known_error": "On alloys and other crystals with few anions or none in our tests, it missed measured formation enthalpies by 0.05 eV per atom and volumes by 1.5% on average. Its competing phases and elements may have used any of our builds. Put on one zero, their energies agreed within 0.13 meV per atom in nine of ten, but about one magnetic run in fifty ended in another state."}, "notes": ["A learned potential took the relaxation's first steps, and DFT finished it. No distortion of lower symmetry was looked for, except any that an order of spins or orbitals brings, so the crystal may be unstable against one.", "The values with spin–orbit coupling rest on a further run, with no atom moved. All the others leave it out. In our tests on six compounds, our DFT code and VASP differed by 0.01 eV per atom on average in the coupling's effect on the formation energy.", "The hull is built from a list of measured and predicted phases of these elements, in the same method. Most of those were relaxed by a learned potential and then loosely by DFT, which in a few left the potential's cell as it was.", "In our tests the cohesive energies of 22 transition metals missed by 0.4 eV per atom on average, and a compound carries its elements' errors in proportion.", "The states at the Fermi level are averaged over about 0.1 eV.", "The formation energy is relative to hcp Hf, ferromagnetic fcc Ni, fcc Au and hcp Zn.", "Our list of phases has no other structure of this formula, so none was compared."], "structure": {"cell": {"a": 7.031, "c": 3.563}, "sites": [["Hf", "3f", 0.3854, 0, 0], ["Ni", "1a", 0, 0, 0], ["Au", "2d", "1/3", "2/3", 0.5], ["Zn", "3g", 0.7531, 0, 0.5]], "relaxed_in": "r²SCAN", "before_relaxation": {"source": "a calculated one from the Open Quantum Materials Database", "space_group": "P-62m", "cell": {"a": 7.249, "c": 3.413}, "sites": [["Hf", "3f", 0.3758, 0, 0], ["Ni", "1a", 0, 0, 0], ["Au", "2d", "1/3", "2/3", 0.5], ["Zn", "3g", 0.7409, 0, 0.5]]}}, "values": {"formation_energy_eV_per_atom": -0.429, "energy_above_hull_meV_per_atom": 33, "cohesive_energy_eV_per_atom": 4.32, "band_gap_eV": 0.0, "states_at_fermi_level_per_eV_per_atom": 0.58, "unenhanced_sommerfeld_coefficient_mJ_per_K2_per_mol_of_atoms": 1.38, "density_g_per_cm3": 12.89, "volume_Å3_per_atom": 16.95, "magnetic_order": "none", "formation_energy_with_spin_orbit_eV_per_atom": -0.457, "band_gap_with_spin_orbit_eV": 0.0, "states_at_fermi_level_with_spin_orbit_per_eV_per_atom": 0.62, "dimensions_of_bonding": 3, "is_polar": false, "nearest_neighbours_Å": {"Ni–Zn": 2.49, "Au–Zn": 2.7, "Hf–Ni": 2.71}, "neighbours": {"Hf": "1 Ni at 2.71 Å, 4 Au at 2.82 Å, 6 Zn (4 at 2.97 and 2 at 3.14 Å) and 2 Hf at 3.56 Å", "Ni": "6 Zn at 2.49 Å and 3 Hf at 2.71 Å", "Au": "3 Zn at 2.70 Å and 6 Hf at 2.82 Å", "Zn": "2 Ni at 2.49 Å, 2 Au at 2.70 Å, 6 Hf (4 at 2.97 and 2 at 3.14 Å) and 2 Zn at 3.01 Å"}, "shortest_distances_of_other_pairs_Å": {"Ni–Ni": 3.56, "Au–Au": 3.56}, "lowest_mixture_of_other_formulas": [{"formula": "HfAuZn", "space_group": "P-62m", "share_of_atoms": 0.5, "formation_energy_eV_per_atom": -0.469, "structure_is_from": "OQMD"}, {"formula": "Hf3Ni2AuZn3", "space_group": "P-62m", "share_of_atoms": 0.5, "formation_energy_eV_per_atom": -0.455, "structure_is_from": "OQMD"}], "energy_above_that_mixture_meV_per_atom": 33}, "notes_on_the_results": {"notes": ["No lower state came from starting with parallel spins."]}, "run_times": {"relaxation_and_ground_state": ["The learned potential PET-OMat, first guess at the structure, which DFT may not use (9 atoms): 10 s on 4 vCPUs (AMD EPYC).", "Our DFT code, r²SCAN single point, 5 runs (9 atoms): from 15 s (250 k-points, light settings) to 28 s (250 k-points, spin-polarised, light settings) on 4 vCPUs (AMD EPYC), summing to 1.7 min.", "Our DFT code, r²SCAN relaxation (9 atoms, 297 k-points, 10 steps): 54 s on 4 vCPUs (AMD EPYC).", "Our DFT code, r²SCAN relaxation (9 atoms, 686 k-points, 5 steps): 18 s on 16 vCPUs (AMD EPYC).", "Our DFT code, r²SCAN single point with band energies (9 atoms, 396 k-points, bands at 148 k-points): 17 s on 16 vCPUs (AMD EPYC).", "Our DFT code, r²SCAN single point with density of states (9 atoms, 128 k-points, 1,024-point k-mesh for the density of states): 15 s on 4 vCPUs (AMD EPYC).", "Our DFT code, r²SCAN+SOC single point with density of states (9 atoms, 128 k-points, 1,024-point k-mesh for the density of states): 21 s on 16 vCPUs (AMD EPYC).", "Together these used 27 vCPU-minutes."]}}